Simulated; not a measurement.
{"formula": "Zr5Pd9P7", "space_group": "Amm2", "property": "surface energy and work function", "of": {"face": "(0 1 1)", "terminations": ["Zr (out of ZrPdP), with Pd at 0.30 Å beneath it as cut", "Zr, with PdP (out of ZrPdP) at 0.15 Å and P at 1.06 Å beneath it as cut"]}, "method": {"name": "r²SCAN on a slab", "program": "dft", "known_error": "In our r²SCAN tests, work functions were 0.2 eV too low on average and up to 0.7 (37 faces of 16 crystals), and five elements' mean surface energies within 21% of measurement; compounds' are untested."}, "notes": ["The surface stress is rough: in our test on one face of a metal, it went from 0.8 to 1.9 N/m with the mesh and the thickness.", "The cut isn't flat, but goes round some atoms.", "The slab's two sides differ, so its energy and stress are their means, and any pair of numbers is in the order of the terminations.", "The slab is bare and stoichiometric. A learned potential (PET-OMat) chose its cut and starting positions, from which r²SCAN relaxed it, with its middle held. A reconstruction may have been missed, and no other thickness was tried."], "values": {"mean_surface_energy_J_per_m2": 1.52, "work_function_eV": [3.93, 3.61], "mean_tensile_surface_stress_averaged_over_directions_N_per_m": 1.8, "outer_atoms_move_out_from_slab_middle_A": [{"Zr": -0.2}, {"Zr": -0.15}]}, "structure": {"cell": {"a": 3.829, "b": 26.478, "c": 6.519}, "sites": [["Zr", "2a", 0, 0, 0], ["Zr", "4d", 0, 0.0888, 0.384], ["Zr", "4e", 0.5, 0.2287, 0.7895], ["Pd", "2b", 0.5, 0, 0.3557], ["Pd", "4d", 0, 0.1393, 0.8316], ["Pd", "4d", 0, 0.1968, 0.459], ["Pd", "4e", 0.5, 0.0586, 0.7331], ["Pd", "4e", 0.5, 0.1581, 0.1754], ["P", "2a", 0, 0, 0.6012], ["P", "4d", 0, 0.214, 0.0758], ["P", "4e", 0.5, 0.0682, 0.0986], ["P", "4e", 0.5, 0.144, 0.5872]], "relaxed_in": "r²SCAN", "starting_structure": "a measured one from the Crystallography Open Database", "slab": {"atoms": 42, "thickness_A": 12.7, "surface_cell": {"a": 3.83, "b": 13.63, "gamma": 90.0}}}, "ground_state": {"method": "r²SCAN", "program": "dft", "energy_above_hull_meV_per_atom": 0, "magnetic_order": "none"}, "notes_on_the_results": {"notes": ["The cut breaks 17.2 Zr–Pd (2.96 to 3.13 Å), 11.5 Pd–P (2.40 to 2.54 Å), 7.7 Pd–Pd (2.99 Å), 5.7 Zr–P (2.60 to 2.70 Å) and 1.9 Zr–Zr (3.45 Å) bonds per nm², besides 7.7 Pd–P (3.20 Å) contacts, for the two new faces together.", "Another cut of this face gives 1.49 J/m², as the mean of its two sides.", "Another cut of this face gives 1.55 J/m², as the mean of its two sides."]}, "run_times": {"this_property": ["The learned potential PET-OMat, first guess at the structure, which DFT may not use (21 atoms): 9 s on 4 vCPUs (AMD EPYC).", "The learned potential PET-OMat, screening and relaxations of candidate slabs, 3 runs (at most 112 atoms): from 1.7 min (1 face) to 6.7 min (14 faces) on 16 vCPUs (AMD EPYC), summing to 12 min.", "r²SCAN relaxation in a fixed cell, 6 runs (cell with vacuum): from 37 s (21 atoms, 60 k-points, 6 steps) to 4.3 min (105 atoms, 16 k-points, 6 steps) on 16 vCPUs (AMD EPYC), summing to 13 min.", "r²SCAN single point, 11 runs: from 36 s (21 atoms, 135 k-points, cell with vacuum) to 4.8 min (105 atoms, 36 k-points, cell with vacuum) on 16 vCPUs (AMD EPYC), summing to 20 min.", "Together these used 12 vCPU-hours.", "These runs were for 6 cuts of its faces together."]}}